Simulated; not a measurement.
{"formula": "LaY4", "space_group": "Cmmm", "property": "relaxed structure and formation energy", "method": {"name": "r²SCAN", "program": "dft", "known_error": "On alloys and other crystals with few anions or none in our tests, it missed measured formation enthalpies by 0.05 eV per atom and volumes by 1.5% on average. Its competing phases and elements may have used any of our builds. Put on one zero, their energies agreed within 0.13 meV per atom in nine of ten, but about one magnetic run in fifty ended in another state."}, "notes": ["A learned potential took the relaxation's first steps, and DFT finished it. No distortion of lower symmetry was looked for, except any that an order of spins or orbitals brings, so the crystal may be unstable against one.", "The hull is built from a list of measured and predicted phases of these elements, in the same method. Most of those were relaxed by a learned potential and then loosely by DFT, which in a few left the potential's cell as it was.", "In our tests the cohesive energies of 22 transition metals missed by 0.4 eV per atom on average, and a compound carries its elements' errors in proportion.", "The states at the Fermi level are averaged over about 0.1 eV.", "A label such as Y1 counts that element's sites, in the structure's order.", "The formation energy is relative to double hcp La and hcp Y (ferromagnetic in r²SCAN, unlike the real metal; the moments lower that metal by about 40 meV per Y atom)."], "caution": "Some of these results are doubtful; see the notes after them.", "values": {"formation_energy_eV_per_atom": 0.053, "energy_above_hull_meV_per_atom": 53, "cohesive_energy_eV_per_atom": 4.03, "band_gap_eV": 0.0, "states_at_fermi_level_per_eV_per_atom": 1.19, "unenhanced_sommerfeld_coefficient_mJ_per_K2_per_mol_of_atoms": 2.8, "density_g_per_cm3": 4.78, "volume_Å3_per_atom": 34.34, "magnetic_order": "antiferromagnetic", "kind_of_order_is_decided_in_this_method": true, "net_moment_μB_per_formula_unit": 0.0, "dimensions_of_bonding": 3, "is_polar": false, "nearest_neighbours_Å": {"Y–Y": 3.26, "La–Y": 3.44}, "neighbours": {"La": "10 Y (2 at 3.44 and 8 at 3.83 Å) and 2 La at 3.60 Å [cuboctahedron]", "Y1": "10 Y at 3.26 to 3.67 Å and 1 La at 3.44 Å", "Y2": "9 Y at 3.60 to 3.85 Å and 4 La at 3.83 Å"}, "lowest_mixture_of_other_formulas": [{"formula": "Y", "share_of_atoms": 0.8}, {"formula": "La", "share_of_atoms": 0.2}], "energy_above_that_mixture_meV_per_atom": 53}, "structure": {"cell": {"a": 5.568, "b": 17.131, "c": 3.6}, "sites": [["La", "2a", 0, 0, 0], ["Y", "4i", 0, 0.2007, 0], ["Y", "4j", 0, 0.3875, 0.5]], "relaxed_in": "r²SCAN", "before_relaxation": {"source": "a calculated one from the Alexandria database", "space_group": "Cmmm", "cell": {"a": 5.518, "b": 16.934, "c": 3.569}, "sites": [["La", "2a", 0, 0, 0], ["Y", "4i", 0, 0.2009, 0], ["Y", "4j", 0, 0.3885, 0.5]]}}, "notes_on_the_results": {"notes": ["Another structure of this formula, one from Alexandria in space group R-3m, lies 7 meV per atom below the crystal. That structure has a formation energy of 0.046 eV per atom and 34.2 Å³ per atom, and is listed with 5 atoms in its primitive cell. On its own mesh of k-points, that structure's gap is zero in r²SCAN.", "DFT often gives a metal weak moments that the real one lacks, so this one's may not be real."]}, "run_times": {"relaxation_and_ground_state": ["The learned potential PET-MAD, first guess at the structure, which DFT may not use (5 atoms): 13 s on 4 vCPUs (AMD EPYC).", "r²SCAN single point, 11 runs (5 atoms): from 12 s (288 k-points, light settings) to 3.2 min (486 k-points, spin-polarised) on 4 vCPUs (Intel Xeon), summing to 7.5 min.", "r²SCAN single point, 3 runs (10 atoms, 144 k-points, spin-polarised, light settings): 25 to 41 s each on 16 vCPUs (Intel Xeon), summing to 94 s.", "r²SCAN relaxation, 3 runs (5 atoms, spin-polarised): from 12 s (240 k-points, 4 steps) to 24 s (280 k-points, 5 steps) on 16 vCPUs, summing to 56 s.", "r²SCAN single point with band energies (5 atoms, 486 k-points, bands at 215 k-points, spin-polarised): 19 s on 16 vCPUs (AMD EPYC).", "Together these used 76 vCPU-minutes."]}}